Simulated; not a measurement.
{"property": "how strain changes a hop's barrier", "host": "4H-SiC", "formula": "SiC", "defect": "an interstitial P", "symbol": "P_i", "method": "Plane-wave PAW DFT, in a supercell of 160 sites with one k-point away from Γ, Gaussian smearing of 0.01 eV and no symmetry, at 0 K and without vibrations, dispersion or spin–orbit coupling. The starts are the lowest form and the highest saddle of the lowest path for long-range travel that a search with elastic bands had found in r²SCAN, without strain and with an older build. r²SCAN relaxed the atoms to 0.005 eV/Å without strain, and to 0.01 at each strain of the series. The saddle, to twice those forces, came from a minimum-mode search that tested its curvature and order once but not its ends, and was mostly followed by relaxations across that mode and our own Newton steps along it. HSE06, PBEsol and DD-r²SCAN each moved the atoms again, without strain. Each method has its own lattice and elastic constants, and its cutoff's middle is 450 eV in r²SCAN, 390 eV in HSE06, 390 eV in PBEsol and 450 eV in DD-r²SCAN. DD-r²SCAN is a dielectric-dependent global hybrid on r²SCAN, whose 15.1% of exact exchange is the inverse of r²SCAN's optical permittivity. Each relaxed cell was searched for lower electronic states. A strained one starts from the unstrained structure and magnetic order, so another form may come lower under strain. Dipoles come from the stress less the perfect supercell's, averaged over the defect's own symmetry. Charged formation energies have Kumagai and Oba's correction, with r²SCAN's static permittivity and its slope in the strain. Their dipoles take the band edge's own slope, in place of the program's estimated offset. A barrier is a plain difference of energies.", "known_error": "This kind missed its check against measurements. The main methods missed five measured migration volumes, all small, by 93% of their mean size on average. Only one was in a host with a gap, germanium, where r²SCAN has the right sign but over twice the size. No saddle's anisotropy was checked. A migration volume can depend on the supercell's size, mostly in oxides and Ge. In r²SCAN a larger supercell changed 13 of 77 migration volumes by over 10% and 0.5 Å³, with a median of 19% among those. Ten of them were among the 32 in oxides, and two among the five in Ge.", "definitions": "Strain and stress are positive in tension. The conventional cell's a lies along x and its b in the plane of x and y, and tensors are listed as xx, yy, zz, yz, xz and xy. The elastic dipole is minus the formation energy's slope in the strain, with the atoms' chemical potentials fixed. The relaxation volume is that energy's slope in the pressure, where 1 Å³ is 6.24 meV/GPa. It's the crystal's change of volume at a fixed number of sites. An atom's listed neighbours are only its nearest, and may leave out bonds that are over about a tenth longer. A charged defect's values depend on where its electrons go, and have the Fermi level tied to the valence band's top unless they name the conduction band. Where a strain splits either edge, dipoles and slopes take its mean. The barrier is the saddle's energy over the lowest form's, which needn't lie beside it, and leaves out the defect's formation. The migration dipole is the saddle's less the mean over the lowest form's orientations, and a positive migration volume means that pressure raises the barrier. Under biaxial strain the crystal is a film on the named plane with a free face, and under uniaxial stress a bar along the named direction with free sides, both by linear elasticity. Slopes are for the printed orientation under each equivalent plane or direction. The series takes at each sign the one that lowers the energy most, as if the defect could turn, and does so for the form and the saddle separately, so it gives the easiest copy of this hop, which needn't be enough for long-range travel. The barrier's slopes hold only while a strain splits the lowest form's orientations by less than kT.", "notes": ["In its lowest form the added P has taken a site of C, and the lattice nearby has made room for the C that it ousted.", "Another saddle on the path lay within 0.15 eV of this one, and could become the highest under strain.", "This charge needn't be the stable one at a given Fermi level.", "Without strain, one such path runs only within one plane, or any equivalent one, and the search found none as low that spreads further.", "PBEsol has no value for the saddle, since its spin was shared out differently.", "In r²SCAN the search for lower electronic states lowered the saddle by 0.05 eV, and the values are for that lower state."], "host_crystal": {"space_group": "P6_3mc", "a_b_c_Å": {"r²SCAN": [3.078, 3.078, 10.077], "HSE06": [3.073, 3.073, 10.056], "PBEsol": [3.078, 3.078, 10.075], "DD-r²SCAN": [3.069, 3.069, 10.048]}, "volume_per_atom_Å3": {"r²SCAN": 10.33, "HSE06": 10.28, "PBEsol": 10.33, "DD-r²SCAN": 10.25}, "bulk_modulus_GPa": {"r²SCAN": 227, "HSE06": 233, "PBEsol": 222, "DD-r²SCAN": 235}, "elastic_constants_in_r²SCAN_GPa": {"C11": 524, "C12": 108, "C13": 51, "C33": 573, "C44": 172, "C66": 208}, "band_gap_eV": {"r²SCAN": 2.61, "HSE06": 3.15, "PBEsol": 2.12, "DD-r²SCAN": 3.51}, "gap_under_pressure_meV_per_GPa": {"r²SCAN": 2.2, "HSE06": 2.4, "PBEsol": 1.1, "DD-r²SCAN": 3.0}}, "lowest_form": {"charge": -1, "net_spin_μB": 0, "structure_in_r²SCAN": {"point_group_within_0.1_Å": "1", "in_words": "One P has 4 Si at 2.11 to 2.16 Å, and lies on a site of C, which in the perfect crystal has 4 neighbours at a mean 1.89 Å. One C has 1 C at 1.51 Å and 3 Si at 1.73 to 1.95 Å, and lies 0.81 Å from a site of C, which in the perfect crystal has 4 neighbours at a mean 1.89 Å. One C has 1 C at 1.51 Å and 3 Si at 1.73 to 1.88 Å, and lies 0.79 Å from a site of C, which in the perfect crystal has 4 neighbours at a mean 1.89 Å.", "nearest_atoms_Å": ["C -1.37 0.66 -0.05", "C -0.57 -0.62 -0.06", "P 1.94 -0.04 0.12", "Si -2.87 0.96 0.75", "Si -1.08 -2.06 0.74", "Si 0.16 0.99 0.76", "Si -1.10 -0.07 -1.77", "Si 3.71 0.91 0.78", "Si 1.90 -2.09 0.78", "Si 1.91 -0.08 -2.03"]}, "Bader_charges_and_volumes_in_r²SCAN": "P -2.18 e and 20.7 Å³; C -1.98 e and 12.3 Å³; C -2.17 e and 12.4 Å³; the perfect host's C -2.89 e and 16.4 Å³; the perfect host's Si +2.89 e and 4.2 Å³", "elastic_dipole_eV": {"r²SCAN": [35.9, 38.6, 24.6, -0.3, -1.5, -3.2], "HSE06": [35.9, 38.3, 24.9, -0.1, -1.5, -2.7], "PBEsol": [33.3, 35.6, 24.0, -0.2, -1.5, -2.4], "DD-r²SCAN": [37.0, 39.6, 25.3, -0.3, -1.5, -3.2]}, "relaxation_volume_Å3": {"r²SCAN": 23.3, "HSE06": 22.7, "PBEsol": 22.3, "DD-r²SCAN": 23.1}, "relaxation_volume_with_the_Fermi_level_at_the_conduction_band_Å3": {"r²SCAN": 23.0, "HSE06": 22.4, "PBEsol": 22.2, "DD-r²SCAN": 22.6}}, "saddle": {"charge": -1, "net_spin_μB": 0, "structure_in_r²SCAN": {"point_group_within_0.1_Å": "1", "in_words": "One P lies between the sites, with 1 C at 1.78 Å, 1 Si at 2.00 Å, 1 C at 2.01 Å and 2 Si at 2.29 to 2.38 Å. One Si lies between the sites, with 2 C at 1.81 to 1.84 Å and 1 P at 2.00 Å. A site of Si, which in the perfect crystal has 4 neighbours at a mean 1.89 Å, is empty, with 4 C at 2.11 to 2.31 Å from its middle. The host's other largest moves are C by 0.43 Å and C by 0.39 Å. The largest moments, in μB, are -0.20 on P and 0.16 on Si.", "nearest_atoms_Å": ["Si 0.35 0.78 0.42", "P -0.24 -0.94 -0.41", "C -1.99 -0.95 -0.79", "C -0.10 2.17 -0.65", "C -0.11 0.29 2.14", "C 1.73 -0.91 -0.79", "Si -1.71 -2.64 -0.01", "Si 1.43 -2.58 -0.02"]}, "Bader_charges_and_volumes_in_r²SCAN": "P -0.49 e and 14.3 Å³; Si +2.15 e and 6.5 Å³", "elastic_dipole_eV": {"r²SCAN": [21.7, 36.1, 24.6, 5.8, 2.0, 4.3], "HSE06": [22.1, 36.6, 24.6, 5.7, 2.1, 4.5], "DD-r²SCAN": [21.9, 37.2, 25.7, 6.2, 2.0, 4.3]}, "relaxation_volume_Å3": {"r²SCAN": 19.4, "HSE06": 19.1, "DD-r²SCAN": 19.3}, "relaxation_volume_with_the_Fermi_level_at_the_conduction_band_Å3": {"r²SCAN": 19.0, "HSE06": 18.7, "DD-r²SCAN": 18.8}}, "hop": {"largest_moves_between_its_ends": "P by (0.3, 0.2, 0.6) Å", "barrier_eV": {"r²SCAN": 1.27, "HSE06": 1.31, "DD-r²SCAN": 1.33}, "migration_dipole_eV": {"r²SCAN": [-15.5, -1.1, 0.0, 5.8, 2.0, 4.3], "HSE06": [-15.0, -0.5, -0.3, 5.7, 2.1, 4.5], "DD-r²SCAN": [-16.3, -1.0, 0.5, 6.2, 2.0, 4.3]}, "migration_volume_Å3": {"r²SCAN": -3.9, "HSE06": -3.6, "DD-r²SCAN": -3.8}, "slopes_of_the_barrier": {"meV_per_%_of_biaxial_strain": {"(0 0 1)": {"r²SCAN": 167, "HSE06": 155, "DD-r²SCAN": 174}}, "meV_per_%_of_strain_under_uniaxial_stress": {"[1 0 0]": {"r²SCAN": 153, "HSE06": 149, "DD-r²SCAN": 161}, "[1 1 0]": {"r²SCAN": -21, "HSE06": -30, "DD-r²SCAN": -21}, "[0 1 0]": {"r²SCAN": 68, "HSE06": 64, "DD-r²SCAN": 69}}}, "classical_rates_with_an_assumed_prefactor_of_1e13_per_s": {"at_400_°C": {"log10_of_hops_per_s": {"r²SCAN": 3.5, "HSE06": 3.2, "DD-r²SCAN": 3.0}, "factor_at_1_GPa_of_pressure": {"r²SCAN": 1.5, "HSE06": 1.5, "DD-r²SCAN": 1.5}, "range_of_the_methods_in_decades": 0.5}, "at_1000_°C": {"log10_of_hops_per_s": {"r²SCAN": 8.0, "HSE06": 7.8, "DD-r²SCAN": 7.7}, "factor_at_1_GPa_of_pressure": {"r²SCAN": 1.2, "HSE06": 1.2, "DD-r²SCAN": 1.2}, "range_of_the_methods_in_decades": 0.3}}}, "agreement_of_the_methods": "Each of the defect's volumes and slopes has 3 to 4 methods. Of the 9 that aren't close to zero, they agree on every sign, and their range is a median 6% of the largest size.", "series_in_r²SCAN": {"hydrostatic_pressure": {"volume_change_%": [-1.5, 0.0, 1.5], "pressure_GPa": [3.51, 0.0, -3.3], "lowest_form": {"mean_distance_from_P_to_its_4_nearest_Si_Å": [2.132, 2.142, 2.152]}, "saddle": {"mean_distance_from_P_to_its_1_nearest_C_Å": [1.778, 1.785, 1.793]}, "barrier_eV": [1.185, 1.27, 1.351]}, "biaxial_strain_on_(0 0 1)": {"strain_%": [-2.0, -1.0, 0.0, 1.0, 2.0], "stress_GPa": [-13.58, -6.51, 0.0, 5.98, 11.45], "volume_change_per_unit_strain": 1.82, "lowest_form": {"mean_distance_from_P_to_its_4_nearest_Si_Å": [2.119, 2.13, 2.142, 2.154, 2.166]}, "saddle": {"mean_distance_from_P_to_its_1_nearest_C_Å": [1.767, 1.776, 1.785, 1.795, 1.804]}, "barrier_eV": [0.915, 1.097, 1.27, 1.43, 1.576]}, "uniaxial_stress_along_[1 0 0]_unless_another_is_named": {"strain_%": [-1.0, 0.0, 1.0], "stress_GPa": [-5.12, 0.0, 4.86], "volume_change_per_unit_strain": 0.73, "lowest_form": {"direction": ["[1 1 0]", null, "[0 1 0]"], "mean_distance_from_P_to_its_4_nearest_Si_Å": [2.138, 2.142, 2.147]}, "saddle": {"direction": ["[1 0 0]", null, "[1 1 0]"], "mean_distance_from_P_to_its_1_nearest_C_Å": [1.782, 1.785, 1.78]}, "barrier_eV": [1.15, 1.27, 1.283]}}, "run_times": ["r²SCAN relaxation and search for lower states of the perfect supercell, in the DFT code (160 atoms): 68 s on 8 vCPUs (AMD EPYC).", "r²SCAN relaxation and search for lower states, in the DFT code (161 atoms): 130 s on 8 vCPUs (AMD EPYC).", "r²SCAN relaxations and searches for lower states under strain of the perfect supercell, in the DFT code, 5 runs (160 atoms): 83 to 167 s each on 8 vCPUs (AMD EPYC).", "r²SCAN relaxations and searches for lower states under strain, in the DFT code (161 atoms): 540 s on 8 vCPUs (AMD EPYC).", "r²SCAN saddle search and search for lower states, in the DFT code (161 atoms): 2,905 s on 8 vCPUs (AMD EPYC).", "r²SCAN saddle searches and searches for lower states under strain, in the DFT code (161 atoms): 4,011 s on 8 vCPUs (Intel Xeon).", "HSE06 relaxation and search for lower states of the perfect supercell, in the DFT code (160 atoms): 23 s on one H100.", "HSE06 relaxation and search for lower states, in the DFT code (161 atoms): 26 s on one H200.", "HSE06 saddle search and search for lower states, in the DFT code (161 atoms): 34 s on one H200.", "PBEsol relaxation and search for lower states of the perfect supercell, in the DFT code (160 atoms): 33 s on 8 vCPUs (AMD EPYC).", "PBEsol relaxation and search for lower states, in the DFT code (161 atoms): 164 s on 8 vCPUs (Intel Xeon).", "PBEsol saddle search and search for lower states, in the DFT code (161 atoms): 279 s on 8 vCPUs (AMD EPYC).", "DD-r²SCAN relaxation and search for lower states of the perfect supercell, in the DFT code (160 atoms): 25 s on one H200.", "DD-r²SCAN relaxation and search for lower states, in the DFT code (161 atoms): 31 s on one H200.", "DD-r²SCAN saddle search and search for lower states, in the DFT code (161 atoms): 174 s on one H200."]}